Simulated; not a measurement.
{"material": "amorphous Ge₃₃S₆₇", "nominal_atomic_percent": {"Ge": 33.0, "S": 67.0}, "how_its_cells_were_made": "A learned potential (a NEP) cooled 6 melts of about 100 atoms (starting temperature 1200 K) at 0.7 K/ps, under 0.3 GPa, and another, PET-MAD, annealed them. VASP, in r²SCAN+rVV10 without spin, then relaxed each glass's atoms and volume at 0 K. The melts were cooled under a load, which was chosen to bring six trial glasses near their measured densities. So fast a quench leaves more disorder than a real glass has, and the composition may really crystallise or unmix.", "cell": "Number 1 of 6. One cell's values scatter about the glass's.", "atoms_in_the_cell": {"Ge": 33, "S": 67}, "structure": {"method": "A learned potential's quench, last relaxed in r²SCAN+rVV10 by our DFT code.", "cubic_cell_side_angstrom": 14.09, "positions_angstrom": {"Ge": [[11.27, 6.59, 0.35], [5.69, 7.42, 10.0], [2.1, 0.52, 8.8], [2.42, 7.7, 9.49], [8.67, 10.01, 6.02], [6.81, 12.84, 11.35], [2.44, 12.37, 7.24], [5.08, 2.97, 4.21], [8.61, 5.51, 12.76], [8.99, 8.39, 9.37], [12.09, 11.18, 13.92], [2.15, 5.17, 14.07], [3.81, 10.74, 0.9], [10.65, 3.38, 4.52], [8.21, 10.14, 3.11], [12.79, 2.16, 3.09], [0.12, 5.98, 7.45], [7.06, 2.09, 10.37], [4.51, 14.08, 9.1], [0.91, 9.22, 7.02], [8.01, 6.77, 1.8], [7.94, 4.51, 4.65], [5.3, 1.37, 1.91], [4.08, 4.43, 11.07], [6.97, 12.43, 0.89], [8.34, 5.27, 10.26], [0.99, 12.21, 13.64], [2.12, 2.69, 2.47], [2.94, 7.97, 0.45], [11.36, 3.05, 13.7], [9.42, 11.75, 9.03], [1.28, 3.8, 8.91], [12.37, 13.97, 12.0]], "S": [[7.43, 8.41, 11.0], [5.73, 3.1, 11.85], [5.4, 11.57, 2.22], [3.0, 12.69, 0.29], [10.4, 13.73, 9.45], [7.18, 11.38, 13.01], [13.67, 11.89, 1.21], [0.79, 4.07, 1.36], [8.86, 3.2, 9.65], [4.65, 13.31, 11.19], [0.59, 3.9, 6.77], [4.44, 8.81, 8.89], [5.11, 0.72, 4.02], [9.94, 7.3, 12.85], [1.99, 7.18, 6.96], [6.9, 5.94, 0.03], [10.11, 6.2, 2.21], [1.83, 0.35, 6.58], [1.98, 10.74, 5.79], [8.08, 0.55, 11.61], [3.5, 4.18, 8.9], [1.49, 12.49, 9.27], [0.74, 9.44, 9.15], [6.23, 3.77, 5.91], [3.33, 1.7, 0.9], [9.19, 3.56, 13.75], [3.83, 6.05, 1.15], [0.98, 10.29, 12.5], [12.6, 8.3, 0.95], [6.83, 10.47, 4.84], [12.54, 4.95, 13.59], [12.45, 4.32, 3.52], [7.24, 11.74, 9.45], [1.2, 7.09, 13.43], [12.42, 7.21, 6.89], [8.8, 12.09, 2.13], [10.07, 6.44, 9.45], [9.94, 9.37, 4.28], [11.6, 1.38, 4.83], [13.22, 8.72, 5.75], [11.02, 9.66, 1.06], [0.01, 5.49, 9.64], [2.35, 3.78, 12.34], [13.05, 10.38, 12.03], [2.5, 9.4, 2.1], [0.67, 1.17, 3.26], [11.73, 1.5, 1.19], [11.82, 2.05, 11.75], [4.52, 6.52, 11.7], [7.95, 8.43, 7.39], [6.55, 5.63, 8.96], [6.17, 1.35, 8.49], [3.0, 3.73, 4.25], [7.03, 6.35, 3.77], [0.45, 14.05, 12.54], [0.78, 1.9, 9.9], [5.94, 3.48, 2.22], [10.48, 9.96, 9.87], [6.72, 0.51, 0.46], [4.65, 12.45, 7.53], [8.84, 3.03, 3.27], [4.28, 9.31, 13.35], [9.69, 11.79, 6.83], [12.35, 13.28, 9.85], [10.81, 12.86, 13.18], [7.45, 8.89, 1.43], [9.71, 4.75, 6.02]]}}, "density": {"method": "The volume that VASP's r²SCAN+rVV10 gave after the learned potential's quench.", "known_error": "It was about 4% under the measured density in 32 chalcogenide glasses and films.", "g_per_cm3": 2.7}, "thermal_conductivity": {"method": "Calculated by the harmonic theory of Allen and Feldman, in r²SCAN+rVV10 without spin, by our plane-wave PAW DFT code. That relaxed the cell's atoms again at its volume, to 0.003 eV/Å, and found its force constants by perturbation theory, at 300 eV and Γ. They were interpolated to 4×4×4 wavevectors, with the long-ranged forces of the Born charges. A mode's diffusivity sums its couplings to the others by the heat flux, and we gave that sum's delta function a Gaussian's standard deviation of 0.62 meV, which is four spacings of the lower half of the modes. The modes have Bose–Einstein statistics, and the structure is frozen at every temperature. Anharmonicity, the long free paths of sound waves, any electrons' heat and a film's interfaces are left out.", "known_error": "It usually reads low, and it failed its check on changes. For about 35 chalcogenide glasses and films at room temperature, it gave a median of about 0.75 of the measured value, and 0.6 to 1.15 for eight in ten. Most bulk selenides read about 0.7, as did Ge₂Sb₂Te₅, the best-measured film, while one laboratory's films and two Te-rich glasses mostly read high. It followed the changes among bulk Ge–Ga–Se glasses, but among like tellurides it did worse than assuming none. Other temperatures are unchecked, and many such glasses soften or crystallise below 600 K.", "at_300_k_w_per_m_k": 0.203, "along_x_y_and_z_at_300_k_w_per_m_k": [0.195, 0.267, 0.148], "by_temperature_w_per_m_k": {"100 K": 0.158, "150 K": 0.18, "200 K": 0.192, "250 K": 0.199, "300 K": 0.203, "400 K": 0.208, "500 K": 0.211, "600 K": 0.212}}, "dielectric_response": {"method": "Perturbation theory in r²SCAN+rVV10 by our DFT code, on one shifted k-point, with the ions' part from the harmonic modes at Γ. One soft mode can dominate that part in a cell.", "known_error": "These weren't checked against measurements, and defect levels in a quenched cell's gap can inflate them. In 99 chalcogenide cells the electronic constant was a median 6% above that of a method in VASP, and the static one 9%.", "electronic_dielectric_constant": 4.45, "static_dielectric_constant": 6.12, "mean_born_charges_e": {"Ge": 2.45, "S": -1.21}}, "run_times": ["r²SCAN+rVV10 relaxation, perturbation theory with a field and Allen–Feldman sums in our DFT code (100 atoms): 547 s on 16 vCPUs (AMD EPYC)."]}